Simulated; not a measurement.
{"formula": "Sr2Ag(PO4)2", "space_group": "C2/m", "property": "magnetic ground state among collinear orders", "method": {"name": "r²SCAN", "program": "dft", "known_error": "On insulators without a U in our tests, it told rightly whether a magnet has a net moment or is an antiferromagnet in 124 of 135, missed measured ordered moments by 0.4 μB on average, and gave an order to 9 of 22 that really have none. Its competing phases and elements may have used one too. Put on one zero, their energies agreed within 0.13 meV per atom in nine of ten, but about one magnetic run in fifty ended in another state."}, "notes": ["The moments are spins alone, and a site's is that within a sphere whose radius is about 0.4 of its atom's shortest bond.", "A label such as O3 counts that element's sites, in the structure's order."], "caution": "Some of these results are doubtful; see the notes after them.", "values": {"magnetic_order": "antiferromagnetic", "kind_of_order_is_decided_in_this_method": true, "net_moment_μB_per_formula_unit": 0.0, "site_moments_μB": {"Ag": [0.44, -0.44], "O3": [0.08, -0.08]}, "list_of_orders": [{"order": "the ground state's order (spins opposed in all of the Ag–Ag pairs at 5.24 Å, half at 6.43 Å and none at 6.52 Å)", "energy_meV_per_magnetic_atom": -44}, {"order": "spins opposed in all of the Ag–Ag pairs at 5.24 Å, half at 6.43 Å and all at 6.52 Å", "energy_meV_per_magnetic_atom": -44}, {"order": "spins opposed in none of the Ag–Ag pairs at 5.24 Å, all at 6.43 Å and none at 6.52 Å", "energy_meV_per_magnetic_atom": -1.9}, {"order": "spins opposed in none of the Ag–Ag pairs at 5.24 Å, all at 6.43 Å and all at 6.52 Å", "energy_meV_per_magnetic_atom": -1.8}, {"order": "parallel spins", "energy_meV_per_magnetic_atom": 0}]}, "structure": {"cell": {"a": 11.746, "b": 5.24, "c": 6.52, "beta": 105.82}, "sites": [["Ag", "2a", 0, 0, 0], ["Sr", "4i", 0.33, 0, 0.2847], ["P", "4i", 0.3509, 0, 0.7846], ["O", "4i", 0.2286, 0, 0.6227], ["O", "4i", 0.4498, 0, 0.6754], ["O", "8j", 0.1424, 0.2636, 0.0667]], "relaxed_in": "r²SCAN", "starting_structure": "a calculated one, made by putting other elements into a structure from the Materials Project or the Crystallography Open Database and relaxing it with the learned potential PET-OMat"}, "ground_state": {"method": "r²SCAN", "program": "dft", "energy_above_hull_meV_per_atom": 4}, "notes_on_the_results": {"notes": ["By their coarse meshes of k-points, the list's energies can be several meV off.", "Spins are opposed in all of the Ag–Ag pairs at 5.24 Å and in half at 6.43 Å. The spins form alternating (110) layers, 4.8 Å apart.", "This is the lowest state found from seven collinear starts. The list's distances and energies, per Ag, are from rougher runs with fewer k-points, on the structure relaxed from parallel spins. With the two compared states relaxed and with the full k-points, this state lies 45 meV per Ag below parallel spins. The list leaves out further states, from −0.1 up.", "Without a U, the gap in r²SCAN of a compound with moments on an open d shell can be several times too narrow."]}}